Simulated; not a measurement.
{"formula": "Pd5Sb2", "space_group": "P6_3cm", "property": "orbital make-up of the electronic states", "method": {"name": "r²SCAN, with Löwdin's projections of the states", "program": "our DFT code", "known_error": "In our tests on 61 crystals, our DFT code and VASP agreed within 0.05 eV on a centre and 1 point on a share nine times in ten, but another choice of orbitals often changes a share by 10 to 60% of itself, and typically moves a centre by 0.1 eV, or by 0.3 for an early metal's d and 0.7 for a metal's p."}, "notes": ["Our DFT code projects the states on free atoms' orbitals, made orthogonal by Löwdin's method, and our own script averages over energy, so counts and shares are approximate.", "A shell's centre is the mean energy of the middle 80% of its filled states, over all its element's atoms, and its marks are the means around their 10% and 90% points. Its count includes its share of the bonds, so a formally empty shell has one too.", "Energies are from the Fermi level, and states are counted down to −12 eV, or −17 for Sb 5s and Sb 5p. A shell may have gaps between its marks, so its centre is a mean and needn't be a level. Weight in a distant band can pull a mark far out, and the centre too.", "Densities of states are of both spins, and are converged to about 5%, except beside narrow peaks and in dips. Those at the Fermi level are averaged over about 0.1 eV, so beside a steep edge they take in its tail.", "The rest of the states lies in shells that aren't named, such as most elements' outer s, or in no orbital, as between the atoms. Most metals' empty p shells aren't projected on, so their neighbours' counts and shares take in part of that weight.", "These states are calculated without spin–orbit coupling, which would split Sb 5p."], "values": {"filled_shells": {"Pd 4d": {"electrons_per_atom": 9.4, "centre_eV": -3.07, "lower_mark_eV": -5.2, "upper_mark_eV": -1.4}, "Sb 5s": {"electrons_per_atom": 1.5, "centre_eV": -10.34, "lower_mark_eV": -11.4, "upper_mark_eV": -3.3}, "Sb 5p": {"electrons_per_atom": 3.3, "centre_eV": -4.48, "lower_mark_eV": -6.4, "upper_mark_eV": -0.8}}, "states_at_the_fermi_level_per_eV_per_atom": 0.32, "mean_states_per_eV_per_atom_in_ranges_from_the_fermi_level": {"−1.5 to 0 eV": 0.68, "−0.3 to 0 eV": 0.33, "0 to 0.3 eV": 0.36, "0 to 1.5 eV": 0.35}, "shares_at_the_fermi_level_percent": {"Pd 4d": 49, "Sb 5p": 34, "Sb 5s": 5, "the rest": 12}, "states_at_the_fermi_level_per_eV_per_atom_of_its_element": {"Pd 4d": 0.22, "Sb 5s": 0.06, "Sb 5p": 0.38}}, "structure": {"cell": {"a": 7.663, "c": 14.018}, "sites": [["Pd", "2a", 0, 0, 0], ["Pd", "4b", "1/3", "2/3", 0.1459], ["Pd", "6c", 0.262, 0, 0.1709], ["Pd", "6c", 0.3102, 0, 0.3784], ["Pd", "6c", 0.3703, 0, 0.7691], ["Pd", "6c", 0.372, 0, 0.9794], ["Sb", "2a", 0, 0, 0.2998], ["Sb", "4b", "1/3", "2/3", 0.3461], ["Sb", "6c", 0.3318, 0, 0.573]], "relaxed_in": "r²SCAN", "starting_structure": "a measured one from the Crystallography Open Database"}, "ground_state": {"method": "r²SCAN", "program": "our DFT code", "energy_above_hull_meV_per_atom": 2, "magnetic_order": "none"}, "notes_on_the_results": {"notes": ["Within 1.5 eV of the Fermi level the density of states, per eV and atom and averaged over about 0.1 eV, is highest (1.68) at the lower end of that range. Within 1.5 eV of the Fermi level it is lowest (0.28) at +0.30 eV."]}, "run_times": {"this_property": ["Our DFT code, r²SCAN single point with density of states (42 atoms, 108 k-points, 500-point k-mesh for the density of states): 5.4 min on 16 vCPUs (AMD EPYC)."]}}